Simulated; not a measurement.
{"formula": "Y2CuGa5", "space_group": "I4mm", "property": "orbital make-up of the electronic states", "method": {"name": "r²SCAN, with Löwdin's projections of the states", "program": "our DFT code", "known_error": "In our tests on 61 crystals, our DFT code and VASP agreed within 0.05 eV on a centre and 1 point on a share nine times in ten, but another choice of orbitals often changes a share by 10 to 60% of itself, and typically moves a centre by 0.1 eV, or by 0.3 for an early metal's d and 0.7 for a metal's p."}, "notes": ["Our DFT code projects the states on free atoms' orbitals, made orthogonal by Löwdin's method, and our own script averages over energy, so counts and shares are approximate.", "A shell's centre is the mean energy of the middle 80% of its filled states, over all its element's atoms, and its marks are the means around their 10% and 90% points. Its count includes its share of the bonds, so a formally empty shell has one too.", "Energies are from the Fermi level, and states are counted down to −12 eV, or −17 for Y 4d, Ga 4s and Ga 4p. A shell may have gaps between its marks, so its centre is a mean and needn't be a level. Weight in a distant band can pull a mark far out, and the centre too.", "Densities of states are of both spins, and are converged to about 5%, except beside narrow peaks and in dips. Those at the Fermi level are averaged over about 0.1 eV, so beside a steep edge they take in its tail.", "The rest of the states lies in shells that aren't named, such as most elements' outer s, or in no orbital, as between the atoms. Most metals' empty p shells aren't projected on, so their neighbours' counts and shares take in part of that weight.", "The d shell of Y is wide enough to take in part of the neighbours' states, so its weight in the filled states and at the Fermi level can be too high."], "values": {"filled_shells": {"Y 4d": {"electrons_per_atom": 2.3, "centre_eV": -2.3, "lower_mark_eV": -6.6, "upper_mark_eV": -0.4}, "Cu 3d": {"electrons_per_atom": 9.7, "centre_eV": -3.09, "lower_mark_eV": -3.9, "upper_mark_eV": -2.2}, "Ga 4s": {"electrons_per_atom": 1.1, "centre_eV": -6.23, "lower_mark_eV": -9.2, "upper_mark_eV": -2.4}, "Ga 4p": {"electrons_per_atom": 2.1, "centre_eV": -2.89, "lower_mark_eV": -7.5, "upper_mark_eV": -0.7}}, "states_at_the_fermi_level_per_eV_per_atom": 0.23, "mean_states_per_eV_per_atom_in_ranges_from_the_fermi_level": {"−1.5 to 0 eV": 0.54, "−0.3 to 0 eV": 0.33, "0 to 0.3 eV": 0.21, "0 to 1.5 eV": 0.33}, "shares_at_the_fermi_level_percent": {"Ga 4p": 46, "Y 4d": 38, "Ga 4s": 7, "Cu 3d": 3, "the rest": 6}, "states_at_the_fermi_level_per_eV_per_atom_of_its_element": {"Y 4d": 0.35, "Cu 3d": 0.054, "Ga 4s": 0.026, "Ga 4p": 0.17}}, "structure": {"cell": {"a": 5.924, "c": 8.696}, "sites": [["Y", "4b", 0, 0.5, 0], ["Cu", "2a", 0, 0, 0.1376], ["Ga", "2a", 0, 0, 0.4648], ["Ga", "8c", 0.2248, 0.2248, 0.7468]], "relaxed_in": "r²SCAN", "starting_structure": "a calculated one from the Alexandria database"}, "ground_state": {"method": "r²SCAN", "program": "our DFT code", "energy_above_hull_meV_per_atom": 144, "magnetic_order": "none"}, "notes_on_the_results": {"notes": ["Within 1.5 eV of the Fermi level the density of states, per eV and atom and averaged over about 0.1 eV, is highest (0.89) at −0.85 eV. It stays above half of that from −2.68 to −0.63 eV, which reaches beyond those 1.5 eV. Within 1.5 eV of the Fermi level it is lowest (0.20) at +0.10 eV."]}, "run_times": {"this_property": ["Our DFT code, r²SCAN single point with density of states (8 atoms, 8×8×8 k-mesh, 15×15×15 k-mesh for the density of states): 45 s on 16 vCPUs (Intel Xeon)."]}}